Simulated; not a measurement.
{"formula": "Cu2CoSiS4", "space_group": "I-42m", "property": "band gap and magnetic moments under pressure", "method": {"name": "r²SCAN, from cells of slightly less and more volume with the shape and atoms relaxed, at 0 K", "program": "dft", "known_error": "In our tests of r²SCAN on nine mostly stiff crystals without moments, the gap's dE/d ln V was on average 1.0 eV from the measured one and its dE/dP 7 meV per GPa, though a soft crystal's error per GPa can be many times that, and those tests say nothing of a magnet's slopes."}, "notes": ["The remaining notes are on the crystal's structure and ground state.", "r²SCAN can choose the wrong magnetic order, or give one to a crystal that really has none."], "caution": "Some of these results are doubtful; see the notes after them.", "structure": {"cell": {"a": 5.195, "c": 10.42}, "sites": [["Cu", "4d", 0, 0.5, 0.25], ["Co", "2a", 0, 0, 0], ["Si", "2b", 0, 0, 0.5], ["S", "8i", 0.2376, 0.2376, 0.3785]], "relaxed_in": "r²SCAN", "starting_structure": "a measured one from the Crystallography Open Database"}, "values": {"gap_slope_with_pressure_meV_per_GPa": -15.2, "gap_slope_with_log_volume_eV": 1.35, "least_direct_gap_slope_with_log_volume_eV": 0.4, "log_moment_slope_with_log_volume": 0.21, "hydrostatic_bulk_modulus_GPa": 88.5}, "ground_state": {"method": "r²SCAN", "program": "dft", "energy_above_hull_meV_per_atom": 0, "band_gap_eV": 0.55, "magnetic_order": "antiferromagnetic"}, "notes_on_the_results": {"notes": ["With 2% less and more volume (steps of 0.02 in ln V), and the shape and atoms relaxed, in the same magnetic order, the pressure changes by +1.85 and −1.69 GPa, which is a bulk modulus of 88.5 GPa. Each 1% of volume changes a by 0.32% and c by 0.35%.", "The r²SCAN gap changes by −29 meV when squeezed and by +25 meV when stretched, so dE/d ln V is 1.35 eV and dE/dP is −15.2 meV per GPa.", "The least direct gap changes by −9 meV when squeezed and by +7 meV when stretched, so its dE/d ln V is 0.40 eV and its dE/dP is −4.5 meV per GPa.", "The integral of the spin density's size, which is 0.36 μB per atom, changes by −0.45% when squeezed and by +0.41% when stretched, so d ln m/d ln V is 0.21.", "A slope of under 1 eV in the volume is within the method's error, so even its sign is unsure.", "The remaining notes are on the crystal's structure and ground state.", "Without a U, the gap in r²SCAN of a compound with moments on an open d shell can be several times too narrow."]}, "run_times": {"this_property": ["r²SCAN relaxation in a fixed cell, 7 runs (16 atoms, 144 k-points, spin-polarised): from 24 s (1 step) to 51 s (5 steps) on 16 vCPUs (AMD EPYC), summing to 4.1 min.", "r²SCAN single point with band energies, 3 runs (16 atoms, 144 k-points, spin-polarised): from 30 s (bands at 63 k-points) to 30 s (bands at 51 k-points) on 16 vCPUs (AMD EPYC), summing to 90 s.", "Together these used 90 vCPU-minutes."]}}